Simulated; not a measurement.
{"formula": "W2Cr3Ge", "space_group": "R-3m", "property": "Bader charges", "method": {"name": "r²SCAN, with Bader's analysis of the density", "program": "our DFT code", "known_error": "In our tests on over 100 crystals, our DFT code's and VASP's mean charges of an element differed by 0.01 e in the median, and by about 0.3 e at most, in perchlorates, where our DFT code's match a calculation with all the electrons."}, "notes": ["A Bader charge is not an oxidation state: in a salt it's usually smaller, and in an alloy it also counts how the atoms share the space.", "Our own script averages the atoms' charges, and gives any maximum of the density on a bond between two like atoms of a non-metal or metalloid to those atoms.", "Electrons between the atoms, as in an electride, count as an atom's unless the density has a maximum there.", "The values leave out spin–orbit coupling.", "The remaining notes are on the crystal's structure and ground state.", "r²SCAN puts the magnetic metals Cr, Fe and Co too low in energy beside many of their compounds, so one that has been made can seem unstable, most of all where that element is among its competing phases."], "caution": "The crystal's structure or ground state is in some doubt; see the notes after the results.", "values": {"mean_charges_e": {"W": 0.06, "Cr": 0.23, "Ge": -0.8}, "mean_basin_volumes_Å3": {"W": 16.7, "Cr": 10.5, "Ge": 14.3}}, "structure": {"cell": {"a": 4.755, "c": 12.158}, "sites": [["W", "6c", 0, 0, 0.3778], ["Cr", "9d", 0.5, 0, 0.5], ["Ge", "3a", 0, 0, 0]], "relaxed_in": "r²SCAN", "starting_structure": "a calculated one from the Alexandria database"}, "ground_state": {"method": "r²SCAN", "program": "our DFT code", "energy_above_hull_meV_per_atom": 152, "magnetic_order": "ferrimagnetic", "kind_of_order_is_decided_in_this_method": false}, "notes_on_the_results": {"notes": ["The remaining notes are on the crystal's structure and ground state.", "DFT often gives a metal weak moments that the real one lacks, so this one's may not be real."]}, "run_times": {"this_property": ["Our DFT code, r²SCAN single point with Bader charges (12 atoms, 576 k-points, spin-polarised): 2.5 min on 16 vCPUs (Intel Xeon)."]}}